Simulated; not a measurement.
{"formula": "CaNb2O4", "space_group": "Pbcm", "property": "point defect", "of": {"defect": "Cl on O's site", "site": ["O", "4d", 0.4941, 0.6402, 0.25]}, "method": {"name": "r²SCAN supercell at one k-point, searched from several starting structures in PBEsol, relaxed in VASP, given its energies by single points in our DFT code, corrected for its size, and set against HSE06's band edges, with VASP's changes of energy in a larger supercell of 224 atoms", "program": "VASP 6.6.1 for the supercells' structures, with our DFT code for their energies, our DFT code for the band edges and the permittivity, and pydefect 0.10.1 for the correction", "known_error": "Twenty donors' levels were 0.15 eV from measured ones on average, but the seven deeper than 0.1 eV were 0.4 off and the worst 1.4, and localised holes were up to 0.8 eV too deep; formation energies were 0.5 eV off for Schottky and Frenkel pairs, nearly all in halides, and a like calculation of neutral oxygen vacancies was 0.8 eV off; those tests had no larger supercell. All those tests but the oxygen vacancies' had VASP's energies for the supercells, and not our DFT code's. The cells weren't relaxed again in our DFT code, which would usually change the energies only slightly."}, "notes": ["A charge more negative than −1 would be unusual for this defect, and isn't counted. Its last electrons may be trapped on the host's atoms beside it. Whether a charge more negative than −1 is stable isn't known, since that turns on an energy that this method can't give.", "Cl₂ and O₂ are taken as no richer than at 1000 K and 1 bar, and all else is at 0 K.", "The remaining notes are on the crystal's structure and ground state.", "The gap in r²SCAN is typically 20 to 30% too narrow, by our tests."], "caution": "Some of these results are doubtful; see the notes after them.", "structure": {"cell": {"a": 5.058, "b": 11.898, "c": 5.844}, "sites": [["Ca", "4d", 0.1915, 0.0037, 0.25], ["Nb", "4c", 0.3439, 0.25, 0], ["Nb", "4d", 0.1597, 0.7464, 0.25], ["O", "4d", 0.4861, 0.8565, 0.25], ["O", "4d", 0.4941, 0.6402, 0.25], ["O", "8e", 0.0074, 0.1379, 0.5043]], "relaxed_in": "r²SCAN", "starting_structure": "a measured one from the Crystallography Open Database"}, "values": {"host_band_gap_eV": 2.08, "stable_charges": [1, 0, -1], "further_charges_may_be_stable": true, "transition_levels": [{"charges": "+1/0", "above_valence_band_eV": null, "below_conduction_band_eV": null}, {"charges": "0/-1", "above_valence_band_eV": 1.16, "below_conduction_band_eV": 0.93, "kind": "hole localised at the defect"}], "formation_energy_with_fermi_level_at_valence_band_top_eV": {"+1": 1.56, "0": 2.57, "-1": 3.73}, "formation_energy_with_fermi_level_in_mid_gap_eV": 2.57, "growth_for_these_energies": {"favours_the_defect": "most", "chemical_potentials_from_elements_at_0_K_eV": {"Cl": -2.36, "O": -4.06}, "in_equilibrium_with": ["solid CaCl₂ from the Materials Project", "solid NbO from the Materials Project"]}, "unpaired_electrons": {"+1": 0, "0": 1, "-1": 0}}, "ground_state": {"method": "r²SCAN", "program": "our DFT code", "energy_above_hull_meV_per_atom": 0, "magnetic_order": "none"}, "notes_on_the_results": {"notes": ["Charges from +1 to −3 were calculated, in a supercell of 112 atoms whose images lie 11.7 Å apart. There, at one mean-value k-point, away from Γ, VASP relaxed 52 defect structures with PBEsol, and then, with r²SCAN, the best at each charge that the defect held. A relaxation stops, often at its first step in the second functional, once it is predicted to gain under 4 meV more in the first or 8 meV in the second, and that gain is counted. One that runs out of steps may have up to 50 meV left. The size correction (after Kumagai and Oba) uses a static permittivity of 7.8 to 14.0 by axis. Each of three sites of O had its own search through the charges. The numbers here are for the site O2, on which the defect costs least in PBEsol at a charge of +1.", "Aligned by the mean electrostatic potential, HSE06's valence-band top lies 0.28 eV below r²SCAN's, and its conduction-band bottom 0.32 eV above r²SCAN's, whose gap is 1.49 eV with the supercell's settings. Unless it is said below, a deep level stays put while those edges move, so its depth changes by that edge's shift.", "The formation energies and levels are from single points in our DFT code with r²SCAN, at the same k-point, on the structures that VASP relaxed: the perfect cell's and the defect's at charges of +1, 0, −1, −2 and −3, and also as the trapped hole distorts it. The elements' energies are our DFT code's too, as the chemical potentials are. The structures, the spins, the orbitals that decide which states count, the changes in the larger supercell and the relaxation that follows a capture are VASP's. So are r²SCAN's own gap and band edges above. Any other structure's energy is VASP's, plus the two codes' difference at the nearest of those charges.", "With r²SCAN, VASP also relaxed the states that are stable or nearly so in a larger supercell, of 224 atoms whose images lie 15.5 Å apart, and corrected them likewise. That changed their energies by −0.02 eV at +1, 0.00 eV at 0, +0.01 eV at 0 with the hole trapped, −0.02 eV at −1, −0.05 eV at −2 and −0.04 eV at −3. The results include those changes, while the structures, the relaxation that follows a capture and any other state's energy are the first cell's. Counting from the valence-band top, the first cell alone gave (+1/0) unsettled at 0.98 eV; (0/−1) at 1.19 eV; (−1/−2) at 2.00 eV. Not all of that is settled.", "The level (+1/0) isn't settled, since if the localised hole comes out too deep, it comes out too near the valence band. The crossing (+1/−1) doesn't depend on that, and lies 1.08 eV above the valence-band top. At the level (0/−1) the hole is localised on a bonded pair of Nb that were 2.86 Å apart. Its energy is taken from the orbital that it empties, in the distorted cell with that orbital filled, since r²SCAN would spread it out, and moves with the valence-band top from r²SCAN to HSE06.", "At a charge of +1, it has 3 Nb at 2.46 to 2.60 Å, 1 Ca at 2.55 Å and 3 O at 2.82 to 2.88 Å, where O had 3 Nb at 2.12 Å, 1 Ca at 2.27 Å and 3 O at 2.57 to 2.94 Å (of which 1 O is now 3.13 Å away), and lies 0.6 Å off the site. At a charge of −1, it has 3 O at 2.53 to 2.69 Å, 1 Nb at 2.55 Å and 4 Ca at 2.58 to 3.01 Å, where O had 3 Nb at 2.12 Å, 1 Ca at 2.27 Å and 1 O at 2.57 Å (of which 2 Nb are now 3.30 Å away and 1 O is now 3.84 Å away), and lies 1.4 Å off the site. At a charge of −2, with one unpaired electron and 75% of the atoms' spin on three Nb, it has 3 O at 2.51 to 2.69 Å, 1 Nb at 2.53 Å and 4 Ca at 2.56 to 2.98 Å, where O had 3 Nb at 2.12 Å, 1 Ca at 2.27 Å and 1 O at 2.57 Å (of which 2 Nb are now 3.36 Å away and 1 O is now 3.89 Å away), and lies 1.4 Å off the site. At a charge of 0 the defect has the localised hole. It is shared by two Nb that were already bonded, and hold 25% of its orbital each. Their bond lengthens from 2.86 to 2.91 Å. The first Nb's 5 bonds to O, of 2.10 to 2.19 Å, change by between −0.02 and +0.02 Å, and its bond to Cl, of 3.31 Å, shortens by 0.27 Å.", "The following capture's numbers are only for information, and aren't settled, since the carrier is loosely trapped, and in GaN such a one's emission came out 0.8 eV too low. At a charge of 0 the defect can capture an electron from the conduction-band bottom, which frees 0.93 eV. The atoms then move, by 2.4 amu^½ Å in mass-weighted distance, and give 0.36 eV to phonons, so the emission peaks at 0.57 eV. Of that relaxation, 0.06 eV is the correction for the cell's size, mostly for the ions' polarisation beyond it. The motion and its forces are only those within the cell. By the forces that set off that motion, the phonons' mean energy is 36 meV, and so the Huang–Rhys factor is 10.0. That makes the band 0.27 eV wide at half its height in the cold, and 0.34 eV at 300 K. The two states' parabolas cross 0.23 eV up, which is the classical barrier to capture without light. Any error in HSE06's gap passes into these energies.", "The levels on the other sites are only for information, and are from r²SCAN's energies in the first supercell, counted from HSE06's valence-band top. On O1 it costs 0.07 eV more in mid-gap, and has (+1/0) at 1.00 eV; (0/−1) at 1.38 eV. On O3 it costs 0.47 eV more in mid-gap, and has (+1/0) at 1.16 eV; (0/−1) at 1.60 eV.", "These numbers aren't settled, and are only for information. With the Fermi level at the valence-band top, the formation energy came out at 5.69 eV at a charge of −2 and 8.07 eV at −3. Counted from the valence-band top, the runs put the level (+1/0) at 1.00 eV and the level (−1/−2) at 1.97 eV.", "In GaN, two holes that spread as far over their neighbours as this one still came out about 0.2 eV too deep in the larger supercell. The charge 0 is stable by only 0.07 eV, which is within this method's error, so it may not be stable at all. Only the nearest neighbours are listed, so longer bonds may be left out. An element's sites are numbered in the order in which the structure lists them."]}, "run_times": {"this_property": ["Our DFT code, r²SCAN single point, 8 runs: from 13 s (28 atoms, 24 k-points) to 2.9 min (112 atoms, 1 k-point, spin-polarised, charged cell) on 4 vCPUs, summing to 10 min.", "Our DFT code, HSE06 single point with band energies (28 atoms, 24 k-points, bands at 6 k-points): 2.9 min on 16 vCPUs (AMD EPYC).", "Our DFT code, r²SCAN single point with band energies, 2 runs (28 atoms, 64 k-points): 30 s (bands at 4 k-points) and 45 s (bands at 14 k-points) on 4 vCPUs.", "Our DFT code, r²SCAN DFPT Γ-point phonons, permittivity and Born charges with their ground state (28 atoms, 48 k-points, further k-points of its own for the field's response): 2.2 min on 16 vCPUs (AMD EPYC).", "pydefect, finite-size charge corrections, 83 runs: 1 to 7 s each on 4 vCPUs, summing to 4.0 min.", "Its runs, timed or not, include those on the perfect crystal, and any on an element, but not those behind its hull of competing phases."]}}